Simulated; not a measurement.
{"formula": "Fe2As", "space_group": "P4/nmm", "property": "the elastic constants, and the bulk, shear and Young's moduli", "method": {"name": "small strains, starting from the crystal as relaxed in OFR2", "program": "VASP 6.6.1", "run_in": "OFR2", "as_run": ["VASP strained the relaxed crystal, in OFR2."], "in_general": "The cell is strained slightly along each independent direction, its atoms are relaxed, and the elastic constants are read from the stresses, in the ground state's own method and magnetic order. The moduli are Hill's means for a dense polycrystal at 0 K. They say how a perfect crystal gives at first, and nothing of when it yields or breaks. Our DFT code, VASP or ABINIT gives the forces and stresses, and our own scripts fit the constants to them. Outside our DFT code they also relax the atoms, and they correct VASP's stress for its cutoff."}, "notes": ["VASP strained the relaxed crystal, in OFR2."], "values": {"bulk_modulus_in_GPa": null, "shear_modulus_in_GPa": null, "Young's_modulus_in_GPa": null}, "structure": {"origin_choice": 2, "cell": {"a": 3.751, "c": 5.573}, "sites": [["Fe", "2a", 0.75, 0.25, 0], ["Fe", "2c", 0.25, 0.25, 0.2952], ["As", "2c", 0.25, 0.25, 0.7275]], "relaxed_in": "OFR2", "starting_structure": "a measured one from the Crystallography Open Database"}, "notes_on_the_results": {"notes": ["Stiffness: no result. A strained cell's calculation didn't finish."]}, "run_times": {"this_calculation": ["The learned potential PET-OMat, finite-difference Hessian to precondition DFT's relaxation (12 atoms): 13 s on 4 vCPUs (AMD EPYC).", "VASP, OFR2 relaxation in a fixed cell for the elastic constants, unfinished (12 atoms, 1,350 k-points, spin-polarised): 10 h on 32 vCPUs (Intel Xeon).", "Together these used 320 vCPU-hours."]}}